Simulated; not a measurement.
{"material": "amorphous Al₀.₇Ti₀.₃O₁.₂N₀.₃ on GaN", "family": "amorphous insulators on GaN and silicon carbide", "design": {"channel": "GaN", "host": "Al", "guest": "Ti", "share": 0.3, "nitrogen": 0.2}, "what": "one periodic stack of amorphous Al₀.₇Ti₀.₃O₁.₂N₀.₃ and GaN(0001), with two interfaces", "formula": "Al35Ga120Ti15H18N137O66", "method": "Quenched from the melt with the learned potential PET-MAD, and partly relaxed in r²SCAN with the channel's inner planes held. The barriers use this stack's line-up, HSE06 edges for the channel, and dielectric-dependent PBE0 edges for the vibrating glass. The channel is two mirrored halves, whose backs are capped with hydrogen and face each other across a gap.", "check_against_measurements": {"summary": "Barriers for holes were compared with 18 photoemission values from three groups, mostly of simple oxides on GaN. A change of insulator within one group's values was 0.63 eV off, against 1.03 eV for predicting no change, but among the metal oxides alone it was hardly better than predicting no change. Barriers for electrons failed the same check (1.6 eV off, no better than no change), and oxynitrides, the interface's own dipole and the other properties are unchecked.", "properties": {"barrier for holes": {"bar": "missed, with an error in a change of 0.63 eV, where 0.5 was allowed and predicting no change gives 1.03", "least_change_taken_as_resolved": "0.65 eV"}}, "failed": {"barrier for electrons": "an error in a change of 1.63 eV, against a bar of 0.50 and 1.60 for predicting no change"}}, "known_limit": "Against 12 measured cases on GaN and SiC, ten of this method's conduction edges were within about 0.8 eV, as often high as low. MgO's was about 3 eV too low, and that of an oxide of Al and Ti 1.5 eV too high. So a change in the barrier for electrons between insulators was no better than predicting none.", "caveats": ["By our own rule, a cell is partly crystallised if its cations' strongest Bragg peak is over half a perfect crystal's. Glassy ones have 0.15 to 0.4 of it, and some lie between.", "The hybrid's gaps of these glasses can miss those of real films by about 2 eV either way. Silica's is 9.9 eV against a measured 8.9 (Afanas'ev and Stesmans, 2000), and MgO's barriers on GaN are 2.3 eV for holes and 0.1 for electrons, against a measured 1.2 and 2.8 (Supardan and colleagues, 2019)."], "why_null": "On GaN, this method put the conduction edge about 3 eV too low for MgO, and 1.5 eV too high for an oxide of Al and Ti, so it gives no barrier for electrons for insulators like those.", "against_photoemission": "This very pair wasn't compared. In the check's Al₀.₆₄Ti₀.₃₆O₁.₆₈ on GaN, the insulator's conduction edge over the channel's valence edge is 1.55 eV above one group's measured value, and the barrier for holes is 0.66 eV above one group's measured value. Nitrogen moves the valence edge, and this design may miss by another amount.", "quench_ps": 13.8, "partly_crystallised": false, "strongest_bragg_peak_of_the_cations": 0.283, "barriers_ev": {"electrons": null, "holes": 0.664}, "r2scan_gap_at_one_k_point_ev": 1.557, "largest_force_left_ev_angstrom": 0.045, "structure_from_learned_potential": {"lattice_angstrom": [[9.567, 5.524, 0.0], [-9.567, 5.524, 0.0], [0.0, 0.0, 45.894]], "sites_fractional": [["Ga", 0.0061, 0.4996, 0.6105], ["Ga", 0.1712, 0.8319, 0.6102], ["Ga", 0.0115, 0.9993, 0.6103], ["Ga", 0.1691, 0.33, 0.6145], ["Ga", 0.3488, 0.6749, 0.6148], ["Ga", 0.3385, 0.1689, 0.6102], ["Ga", 0.5045, 0.4953, 0.6127], ["Ga", 0.672, 0.8353, 0.6034], ["Ga", 0.5105, 0.0085, 0.614], ["Ga", 0.6733, 0.3364, 0.6071], ["Ga", 0.839, 0.6664, 0.6105], ["Ga", 0.8396, 0.1687, 0.6112], ["N", 0.1778, 0.6657, 0.5988], ["N", 0.3388, 0.9969, 0.5973], ["N", 0.1706, 0.1696, 0.5966], ["N", 0.3383, 0.5014, 0.6008], ["N", 0.5067, 0.8397, 0.5973], ["N", 0.5052, 0.3373, 0.5954], ["N", 0.6702, 0.6657, 0.5977], ["N", 0.8417, 0.9999, 0.5971], ["N", 0.6737, 0.1681, 0.5963], ["N", 0.843, 0.5039, 0.596], ["N", 0.0037, 0.8311, 0.5965], ["N", 0.0079, 0.3355, 0.5974], ["Ga", 0.1685, 0.6664, 0.5553], ["Ga", 0.3344, 0.9998, 0.5551], ["Ga", 0.1677, 0.1681, 0.5548], ["Ga", 0.3332, 0.4997, 0.5564], ["Ga", 0.4982, 0.8344, 0.5544], ["Ga", 0.4997, 0.3336, 0.5539], ["Ga", 0.6667, 0.6642, 0.5541], ["Ga", 0.8363, 0.0021, 0.5539], ["Ga", 0.6669, 0.1657, 0.5545], ["Ga", 0.835, 0.5005, 0.5539], ["Ga", 0.0006, 0.8333, 0.5543], ["Ga", 0.0016, 0.3338, 0.555], ["N", 0.0, 0.5, 0.5408], ["N", 0.1667, 0.8333, 0.5408], ["N", 0.0, 0.0, 0.5408], ["N", 0.1667, 0.3333, 0.5408], ["N", 0.3333, 0.6667, 0.5408], ["N", 0.3333, 0.1667, 0.5408], ["N", 0.5, 0.5, 0.5408], ["N", 0.6667, 0.8333, 0.5408], ["N", 0.5, 0.0, 0.5408], ["N", 0.6667, 0.3333, 0.5408], ["N", 0.8333, 0.6667, 0.5408], ["N", 0.8333, 0.1667, 0.5408], ["Ga", 0.0, 0.5, 0.4982], ["Ga", 0.1667, 0.8333, 0.4982], ["Ga", 0.0, 0.0, 0.4982], ["Ga", 0.1667, 0.3333, 0.4982], ["Ga", 0.3333, 0.6667, 0.4982], ["Ga", 0.3333, 0.1667, 0.4982], ["Ga", 0.5, 0.5, 0.4982], ["Ga", 0.6667, 0.8333, 0.4982], ["Ga", 0.5, 0.0, 0.4982], ["Ga", 0.6667, 0.3333, 0.4982], ["Ga", 0.8333, 0.6667, 0.4982], ["Ga", 0.8333, 0.1667, 0.4982], ["N", 0.1667, 0.6667, 0.4842], ["N", 0.3333, 1.0, 0.4842], ["N", 0.1667, 0.1667, 0.4842], ["N", 0.3333, 0.5, 0.4842], ["N", 0.5, 0.8333, 0.4842], ["N", 0.5, 0.3333, 0.4842], ["N", 0.6667, 0.6667, 0.4842], ["N", 0.8333, 1.0, 0.4842], ["N", 0.6667, 0.1667, 0.4842], ["N", 0.8333, 0.5, 0.4842], ["N", 0.0, 0.8333, 0.4842], ["N", 1.0, 0.3333, 0.4842], ["Ga", 0.1667, 0.6667, 0.4416], ["Ga", 0.3333, 1.0, 0.4416], ["Ga", 0.1667, 0.1667, 0.4416], ["Ga", 0.3333, 0.5, 0.4416], ["Ga", 0.5, 0.8333, 0.4416], ["Ga", 0.5, 0.3333, 0.4416], ["Ga", 0.6667, 0.6667, 0.4416], ["Ga", 0.8333, 1.0, 0.4416], ["Ga", 0.6667, 0.1667, 0.4416], ["Ga", 0.8333, 0.5, 0.4416], ["Ga", 0.0, 0.8333, 0.4416], ["Ga", 1.0, 0.3333, 0.4416], ["N", 0.0, 0.5, 0.4276], ["N", 0.1667, 0.8333, 0.4276], ["N", 0.0, 0.0, 0.4276], ["N", 0.1667, 0.3333, 0.4276], ["N", 0.3333, 0.6667, 0.4276], ["N", 0.3333, 0.1667, 0.4276], ["N", 0.5, 0.5, 0.4276], ["N", 0.6667, 0.8333, 0.4276], ["N", 0.5, 0.0, 0.4276], ["N", 0.6667, 0.3333, 0.4276], ["N", 0.8333, 0.6667, 0.4276], ["N", 0.8333, 0.1667, 0.4276], ["Ga", 0.0, 0.5, 0.385], ["Ga", 0.1667, 0.8333, 0.385], ["Ga", 0.0, 0.0, 0.385], ["Ga", 0.1667, 0.3333, 0.385], ["Ga", 0.3333, 0.6667, 0.385], ["Ga", 0.3333, 0.1667, 0.385], ["Ga", 0.5, 0.5, 0.385], ["Ga", 0.6667, 0.8333, 0.385], ["Ga", 0.5, 0.0, 0.385], ["Ga", 0.6667, 0.3333, 0.385], ["Ga", 0.8333, 0.6667, 0.385], ["Ga", 0.8333, 0.1667, 0.385], ["N", 0.1667, 0.6667, 0.371], ["N", 0.3333, 1.0, 0.371], ["N", 0.1667, 0.1667, 0.371], ["N", 0.3333, 0.5, 0.371], ["N", 0.5, 0.8333, 0.371], ["N", 0.5, 0.3333, 0.371], ["N", 0.6667, 0.6667, 0.371], ["N", 0.8333, 1.0, 0.371], ["N", 0.6667, 0.1667, 0.371], ["N", 0.8333, 0.5, 0.371], ["N", 0.0, 0.8333, 0.371], ["N", 1.0, 0.3333, 0.371], ["H", 0.3333, 1.0, 0.3488], ["H", 0.1667, 0.1667, 0.3488], ["H", 0.3333, 0.5, 0.3488], ["H", 0.5, 0.8333, 0.3488], ["H", 0.6667, 0.6667, 0.3488], ["H", 0.6667, 0.1667, 0.3488], ["H", 0.8333, 0.5, 0.3488], ["H", 0.0, 0.8333, 0.3488], ["H", 1.0, 0.3333, 0.3488], ["Ga", 0.9983, 0.5048, 0.9991], ["Ga", 0.1649, 0.8345, 0.0002], ["Ga", 0.9999, 0.0041, 0.0013], ["Ga", 0.1647, 0.334, 0.0012], ["Ga", 0.3345, 0.6673, 0.998], ["Ga", 0.3296, 0.167, 0.002], ["Ga", 0.4985, 0.502, 0.0029], ["Ga", 0.6657, 0.8405, 0.0001], ["Ga", 0.4904, 0.9943, 0.9968], ["Ga", 0.6623, 0.3322, 0.0024], ["Ga", 0.8291, 0.6663, 0.0004], ["Ga", 0.8314, 0.172, 0.9994], ["N", 0.1669, 0.667, 0.0132], ["N", 0.3286, 0.0003, 0.0145], ["N", 0.1655, 0.1685, 0.0151], ["N", 0.3309, 0.5004, 0.0147], ["N", 0.4959, 0.8351, 0.014], ["N", 0.4968, 0.3333, 0.0153], ["N", 0.6661, 0.6714, 0.0141], ["N", 0.8349, 0.0066, 0.0147], ["N", 0.6596, 0.163, 0.0132], ["N", 0.8296, 0.5, 0.0146], ["N", 0.9955, 0.8338, 0.0134], ["N", 0.0, 0.3387, 0.0137], ["Ga", 0.1673, 0.6664, 0.0559], ["Ga", 0.3335, 0.9996, 0.0565], ["Ga", 0.1666, 0.167, 0.0573], ["Ga", 0.3327, 0.5008, 0.0568], ["Ga", 0.499, 0.8337, 0.056], ["Ga", 0.4995, 0.333, 0.0575], ["Ga", 0.6673, 0.6682, 0.0567], ["Ga", 0.8335, 0.001, 0.0567], ["Ga", 0.6652, 0.1647, 0.056], ["Ga", 0.8335, 0.5001, 0.0569], ["Ga", 0.9998, 0.8335, 0.0564], ["Ga", 0.9999, 0.3341, 0.0563], ["N", 0.0, 0.5, 0.0705], ["N", 0.1667, 0.8333, 0.0705], ["N", 0.0, 0.0, 0.0705], ["N", 0.1667, 0.3333, 0.0705], ["N", 0.3333, 0.6667, 0.0705], ["N", 0.3333, 0.1667, 0.0705], ["N", 0.5, 0.5, 0.0705], ["N", 0.6667, 0.8333, 0.0705], ["N", 0.5, 0.0, 0.0705], ["N", 0.6667, 0.3333, 0.0705], ["N", 0.8333, 0.6667, 0.0705], ["N", 0.8333, 0.1667, 0.0705], ["Ga", 0.0, 0.5, 0.1132], ["Ga", 0.1667, 0.8333, 0.1132], ["Ga", 0.0, 0.0, 0.1132], ["Ga", 0.1667, 0.3333, 0.1132], ["Ga", 0.3333, 0.6667, 0.1132], ["Ga", 0.3333, 0.1667, 0.1132], ["Ga", 0.5, 0.5, 0.1132], ["Ga", 0.6667, 0.8333, 0.1132], ["Ga", 0.5, 0.0, 0.1132], ["Ga", 0.6667, 0.3333, 0.1132], ["Ga", 0.8333, 0.6667, 0.1132], ["Ga", 0.8333, 0.1667, 0.1132], ["N", 0.1667, 0.6667, 0.1271], ["N", 0.3333, 1.0, 0.1271], ["N", 0.1667, 0.1667, 0.1271], ["N", 0.3333, 0.5, 0.1271], ["N", 0.5, 0.8333, 0.1271], ["N", 0.5, 0.3333, 0.1271], ["N", 0.6667, 0.6667, 0.1271], ["N", 0.8333, 1.0, 0.1271], ["N", 0.6667, 0.1667, 0.1271], ["N", 0.8333, 0.5, 0.1271], ["N", 0.0, 0.8333, 0.1271], ["N", 1.0, 0.3333, 0.1271], ["Ga", 0.1667, 0.6667, 0.1698], ["Ga", 0.3333, 1.0, 0.1698], ["Ga", 0.1667, 0.1667, 0.1698], ["Ga", 0.3333, 0.5, 0.1698], ["Ga", 0.5, 0.8333, 0.1698], ["Ga", 0.5, 0.3333, 0.1698], ["Ga", 0.6667, 0.6667, 0.1698], ["Ga", 0.8333, 1.0, 0.1698], ["Ga", 0.6667, 0.1667, 0.1698], ["Ga", 0.8333, 0.5, 0.1698], ["Ga", 0.0, 0.8333, 0.1698], ["Ga", 1.0, 0.3333, 0.1698], ["N", 0.0, 0.5, 0.1837], ["N", 0.1667, 0.8333, 0.1837], ["N", 0.0, 0.0, 0.1837], ["N", 0.1667, 0.3333, 0.1837], ["N", 0.3333, 0.6667, 0.1837], ["N", 0.3333, 0.1667, 0.1837], ["N", 0.5, 0.5, 0.1837], ["N", 0.6667, 0.8333, 0.1837], ["N", 0.5, 0.0, 0.1837], ["N", 0.6667, 0.3333, 0.1837], ["N", 0.8333, 0.6667, 0.1837], ["N", 0.8333, 0.1667, 0.1837], ["Ga", 0.0, 0.5, 0.2264], ["Ga", 0.1667, 0.8333, 0.2264], ["Ga", 0.0, 0.0, 0.2264], ["Ga", 0.1667, 0.3333, 0.2264], ["Ga", 0.3333, 0.6667, 0.2264], ["Ga", 0.3333, 0.1667, 0.2264], ["Ga", 0.5, 0.5, 0.2264], ["Ga", 0.6667, 0.8333, 0.2264], ["Ga", 0.5, 0.0, 0.2264], ["Ga", 0.6667, 0.3333, 0.2264], ["Ga", 0.8333, 0.6667, 0.2264], ["Ga", 0.8333, 0.1667, 0.2264], ["N", 0.1667, 0.6667, 0.2403], ["N", 0.3333, 1.0, 0.2403], ["N", 0.1667, 0.1667, 0.2403], ["N", 0.3333, 0.5, 0.2403], ["N", 0.5, 0.8333, 0.2403], ["N", 0.5, 0.3333, 0.2403], ["N", 0.6667, 0.6667, 0.2403], ["N", 0.8333, 1.0, 0.2403], ["N", 0.6667, 0.1667, 0.2403], ["N", 0.8333, 0.5, 0.2403], ["N", 0.0, 0.8333, 0.2403], ["N", 1.0, 0.3333, 0.2403], ["H", 0.3333, 1.0, 0.2625], ["H", 0.1667, 0.1667, 0.2625], ["H", 0.3333, 0.5, 0.2625], ["H", 0.5, 0.8333, 0.2625], ["H", 0.6667, 0.6667, 0.2625], ["H", 0.6667, 0.1667, 0.2625], ["H", 0.8333, 0.5, 0.2625], ["H", 0.0, 0.8333, 0.2625], ["H", 1.0, 0.3333, 0.2625], ["O", 0.612, 0.2935, 0.7514], ["N", 0.426, 0.8266, 0.9076], ["O", 0.5864, 0.6875, 0.7018], ["O", 0.821, 0.0635, 0.8083], ["N", 0.5366, 0.0332, 0.6552], ["O", 0.0134, 0.0714, 0.8551], ["O", 0.6712, 0.091, 0.7636], ["Al", 0.6012, 0.6826, 0.7389], ["Al", 0.8867, 0.7322, 0.8419], ["N", 0.9861, 0.0387, 0.7556], ["Al", 0.6522, 0.4989, 0.9465], ["O", 0.1031, 0.6819, 0.9143], ["Al", 0.989, 0.6924, 0.9405], ["O", 0.0631, 0.8536, 0.8566], ["O", 0.0217, 0.3311, 0.7871], ["N", 0.8574, 0.1629, 0.6511], ["Al", 0.482, 0.2538, 0.8322], ["O", 0.3079, 0.7633, 0.7063], ["O", 0.1889, 0.9487, 0.7991], ["Ti", 0.5158, 0.3606, 0.7701], ["Al", 0.7842, 0.6674, 0.7863], ["Al", 0.3044, 0.6217, 0.7235], ["Al", 0.9866, 0.1137, 0.6683], ["Al", 0.426, 0.6907, 0.7904], ["O", 0.7545, 0.2387, 0.6928], ["Ti", 0.5568, 0.932, 0.7476], ["O", 0.2152, 0.694, 0.8606], ["Ti", 0.1706, 0.1467, 0.7374], ["O", 0.9037, 0.6044, 0.8647], ["O", 0.2858, 0.5445, 0.8076], ["O", 0.9781, 0.4206, 0.8396], ["O", 0.0308, 0.3572, 0.7009], ["O", 0.4349, 0.6695, 0.7514], ["O", 0.1205, 0.7821, 0.6492], ["Al", 0.5991, 0.7276, 0.8471], ["Ti", 0.5221, 0.7833, 0.9357], ["Al", 0.1807, 0.2104, 0.8645], ["Ti", 0.3825, 0.9787, 0.7919], ["Al", 0.0465, 0.9077, 0.7739], ["O", 0.5678, 0.9591, 0.7063], ["O", 0.3611, 0.9476, 0.8353], ["O", 0.6273, 0.4757, 0.9086], ["Ti", 0.0521, 0.3866, 0.745], ["N", 0.6996, 0.87, 0.751], ["N", 0.8899, 0.8575, 0.8031], ["Al", 0.8532, 0.9471, 0.7249], ["Al", 0.8756, 0.974, 0.8323], ["N", 0.1656, 0.1254, 0.9041], ["Al", 0.2094, 0.0599, 0.6717], ["N", 0.6857, 0.8829, 0.9604], ["N", 0.3601, 0.6541, 0.9575], ["O", 0.1391, 0.3024, 0.6547], ["O", 0.4763, 0.1629, 0.7989], ["Al", 0.3441, 0.4857, 0.946], ["Ti", 0.2969, 0.8451, 0.9296], ["Al", 0.1132, 0.4163, 0.8207], ["O", 0.8624, 0.3339, 0.7471], ["O", 0.4691, 0.8651, 0.7908], ["N", 0.8452, 0.1945, 0.9585], ["O", 0.1393, 0.812, 0.9609], ["Ti", 0.8442, 0.0328, 0.9459], ["N", 0.4438, 0.9895, 0.9565], ["O", 0.1563, 0.5682, 0.7455], ["O", 0.301, 0.9774, 0.6899], ["Al", 0.6469, 0.3359, 0.8933], ["O", 0.5559, 0.3128, 0.6941], ["Al", 0.1821, 0.1772, 0.9435], ["O", 0.661, 0.3428, 0.6465], ["O", 0.9613, 0.8121, 0.9151], ["O", 0.5748, 0.6847, 0.9136], ["Al", 0.7045, 0.0669, 0.6787], ["O", 0.9847, 0.4901, 0.6528], ["Al", 0.4697, 0.615, 0.6742], ["O", 0.6374, 0.3298, 0.9601], ["Ti", 0.3836, 0.8415, 0.8675], ["Al", 0.5109, 0.1912, 0.6639], ["Al", 0.6678, 0.4787, 0.6697], ["O", 0.9461, 0.7187, 0.7661], ["O", 0.7955, 0.5876, 0.8181], ["O", 0.1767, 0.3279, 0.737], ["O", 0.8156, 0.6349, 0.9592], ["O", 0.5482, 0.6647, 0.8107], ["O", 0.199, 0.3323, 0.9609], ["Al", 0.32, 0.1092, 0.8919], ["Al", 0.8308, 0.9623, 0.7794], ["O", 0.4178, 0.7223, 0.6539], ["Ti", 0.986, 0.6484, 0.6703], ["O", 0.3404, 0.417, 0.9116], ["O", 0.8393, 0.0291, 0.6943], ["O", 0.0187, 0.0487, 0.9608], ["O", 0.8606, 0.8008, 0.7137], ["Al", 0.8525, 0.3461, 0.9426], ["O", 0.4615, 0.3805, 0.8108], ["N", 0.3522, 0.1739, 0.6494], ["O", 0.5306, 0.8333, 0.8532], ["O", 0.3721, 0.9356, 0.7512], ["O", 0.3543, 0.2642, 0.753], ["O", 0.0602, 0.7312, 0.708], ["O", 0.7837, 0.8122, 0.8553], ["O", 0.9625, 0.5075, 0.9593], ["O", 0.3177, 0.514, 0.6959], ["Al", 0.916, 0.3271, 0.6719], ["O", 0.5366, 0.5215, 0.6537], ["O", 0.2818, 0.9361, 0.8948], ["O", 0.3286, 0.1724, 0.9602], ["N", 0.6416, 0.3245, 0.8543], ["O", 0.2129, 0.3539, 0.8422], ["O", 0.5036, 0.4945, 0.9622], ["O", 0.7923, 0.3484, 0.9091], ["Al", 0.078, 0.7043, 0.8776], ["Ti", 0.9822, 0.9548, 0.8943], ["Al", 0.5027, 0.5242, 0.8967], ["Al", 0.4163, 0.8894, 0.6801], ["Al", 0.1826, 0.3385, 0.6941], ["Ti", 0.8884, 0.6712, 0.7272], ["O", 0.4838, 0.2004, 0.9094], ["N", 0.649, 0.5666, 0.7587], ["Al", 0.4802, 0.1651, 0.9471], ["Ti", 0.8203, 0.4394, 0.8384], ["O", 0.8615, 0.0078, 0.9072], ["O", 0.7658, 0.3411, 0.8021], ["Ti", 0.707, 0.339, 0.7179], ["O", 0.1609, 0.9636, 0.7419], ["O", 0.8266, 0.6349, 0.651], ["N", 0.3122, 0.1572, 0.8535], ["O", 0.0357, 0.0003, 0.6505], ["Al", 0.2176, 0.9771, 0.8373], ["Al", 0.3927, 0.4801, 0.8266], ["N", 0.8061, 0.52, 0.7005], ["Al", 0.2362, 0.875, 0.7222], ["O", 0.4963, 0.5514, 0.8595], ["N", 0.1411, 0.1471, 0.6972], ["Ti", 0.8195, 0.2416, 0.7836]]}, "structure_after_r2scan": {"lattice_angstrom": [[9.567, 5.524, 0.0], [-9.567, 5.524, 0.0], [0.0, 0.0, 45.894]], "sites_fractional": [["Ga", 0.0041, 0.4995, 0.6108], ["Ga", 0.1693, 0.8309, 0.6107], ["Ga", 0.0083, 0.9983, 0.6107], ["Ga", 0.1661, 0.3287, 0.6145], ["Ga", 0.3478, 0.6705, 0.6136], ["Ga", 0.3354, 0.1682, 0.6105], ["Ga", 0.5026, 0.4947, 0.6128], ["Ga", 0.6666, 0.8331, 0.6051], ["Ga", 0.5064, 0.0066, 0.6145], ["Ga", 0.6718, 0.3362, 0.6072], ["Ga", 0.837, 0.6662, 0.6107], ["Ga", 0.8364, 0.168, 0.6116], ["N", 0.1758, 0.6647, 0.5988], ["N", 0.3361, 0.9963, 0.5975], ["N", 0.1674, 0.168, 0.5967], ["N", 0.3357, 0.4967, 0.5997], ["N", 0.5042, 0.8407, 0.5968], ["N", 0.5036, 0.3361, 0.5955], ["N", 0.6683, 0.6654, 0.5978], ["N", 0.8381, 0.9982, 0.5977], ["N", 0.6704, 0.1668, 0.5966], ["N", 0.8413, 0.504, 0.596], ["N", 0.0022, 0.8307, 0.5968], ["N", 0.0049, 0.3348, 0.5975], ["Ga", 0.1682, 0.6663, 0.5556], ["Ga", 0.3343, 0.9996, 0.5553], ["Ga", 0.1673, 0.168, 0.5549], ["Ga", 0.3328, 0.4986, 0.5563], ["Ga", 0.4986, 0.8349, 0.5544], ["Ga", 0.4996, 0.3337, 0.5541], ["Ga", 0.6665, 0.6647, 0.5544], ["Ga", 0.8355, 0.0014, 0.5545], ["Ga", 0.6664, 0.1654, 0.5547], ["Ga", 0.8349, 0.5006, 0.5541], ["Ga", 0.0005, 0.8333, 0.5546], ["Ga", 0.0014, 0.3338, 0.5552], ["N", 0.0, 0.5, 0.5408], ["N", 0.1667, 0.8333, 0.5408], ["N", 0.0, 0.0, 0.5408], ["N", 0.1667, 0.3333, 0.5408], ["N", 0.3333, 0.6667, 0.5408], ["N", 0.3333, 0.1667, 0.5408], ["N", 0.5, 0.5, 0.5408], ["N", 0.6667, 0.8333, 0.5408], ["N", 0.5, 0.0, 0.5408], ["N", 0.6667, 0.3333, 0.5408], ["N", 0.8333, 0.6667, 0.5408], ["N", 0.8333, 0.1667, 0.5408], ["Ga", 0.0, 0.5, 0.4982], ["Ga", 0.1667, 0.8333, 0.4982], ["Ga", 0.0, 0.0, 0.4982], ["Ga", 0.1667, 0.3333, 0.4982], ["Ga", 0.3333, 0.6667, 0.4982], ["Ga", 0.3333, 0.1667, 0.4982], ["Ga", 0.5, 0.5, 0.4982], ["Ga", 0.6667, 0.8333, 0.4982], ["Ga", 0.5, 0.0, 0.4982], ["Ga", 0.6667, 0.3333, 0.4982], ["Ga", 0.8333, 0.6667, 0.4982], ["Ga", 0.8333, 0.1667, 0.4982], ["N", 0.1667, 0.6667, 0.4842], ["N", 0.3333, 1.0, 0.4842], ["N", 0.1667, 0.1667, 0.4842], ["N", 0.3333, 0.5, 0.4842], ["N", 0.5, 0.8333, 0.4842], ["N", 0.5, 0.3333, 0.4842], ["N", 0.6667, 0.6667, 0.4842], ["N", 0.8333, 1.0, 0.4842], ["N", 0.6667, 0.1667, 0.4842], ["N", 0.8333, 0.5, 0.4842], ["N", 0.0, 0.8333, 0.4842], ["N", 1.0, 0.3333, 0.4842], ["Ga", 0.1667, 0.6667, 0.4416], ["Ga", 0.3333, 1.0, 0.4416], ["Ga", 0.1667, 0.1667, 0.4416], ["Ga", 0.3333, 0.5, 0.4416], ["Ga", 0.5, 0.8333, 0.4416], ["Ga", 0.5, 0.3333, 0.4416], ["Ga", 0.6667, 0.6667, 0.4416], ["Ga", 0.8333, 1.0, 0.4416], ["Ga", 0.6667, 0.1667, 0.4416], ["Ga", 0.8333, 0.5, 0.4416], ["Ga", 0.0, 0.8333, 0.4416], ["Ga", 1.0, 0.3333, 0.4416], ["N", 0.0, 0.5, 0.4276], ["N", 0.1667, 0.8333, 0.4276], ["N", 0.0, 0.0, 0.4276], ["N", 0.1667, 0.3333, 0.4276], ["N", 0.3333, 0.6667, 0.4276], ["N", 0.3333, 0.1667, 0.4276], ["N", 0.5, 0.5, 0.4276], ["N", 0.6667, 0.8333, 0.4276], ["N", 0.5, 0.0, 0.4276], ["N", 0.6667, 0.3333, 0.4276], ["N", 0.8333, 0.6667, 0.4276], ["N", 0.8333, 0.1667, 0.4276], ["Ga", 0.0, 0.5, 0.385], ["Ga", 0.1667, 0.8333, 0.385], ["Ga", 0.0, 0.0, 0.385], ["Ga", 0.1667, 0.3333, 0.385], ["Ga", 0.3333, 0.6667, 0.385], ["Ga", 0.3333, 0.1667, 0.385], ["Ga", 0.5, 0.5, 0.385], ["Ga", 0.6667, 0.8333, 0.385], ["Ga", 0.5, 0.0, 0.385], ["Ga", 0.6667, 0.3333, 0.385], ["Ga", 0.8333, 0.6667, 0.385], ["Ga", 0.8333, 0.1667, 0.385], ["N", 0.1667, 0.6667, 0.371], ["N", 0.3333, 1.0, 0.371], ["N", 0.1667, 0.1667, 0.371], ["N", 0.3333, 0.5, 0.371], ["N", 0.5, 0.8333, 0.371], ["N", 0.5, 0.3333, 0.371], ["N", 0.6667, 0.6667, 0.371], ["N", 0.8333, 1.0, 0.371], ["N", 0.6667, 0.1667, 0.371], ["N", 0.8333, 0.5, 0.371], ["N", 0.0, 0.8333, 0.371], ["N", 1.0, 0.3333, 0.371], ["H", 0.3333, 1.0, 0.3488], ["H", 0.1667, 0.1667, 0.3488], ["H", 0.3333, 0.5, 0.3488], ["H", 0.5, 0.8333, 0.3488], ["H", 0.6667, 0.6667, 0.3488], ["H", 0.6667, 0.1667, 0.3488], ["H", 0.8333, 0.5, 0.3488], ["H", 0.0, 0.8333, 0.3488], ["H", 1.0, 0.3333, 0.3488], ["Ga", 0.9967, 0.503, 0.9989], ["Ga", 0.1634, 0.833, 0.0001], ["Ga", 0.9984, 0.0027, 0.0013], ["Ga", 0.1632, 0.3323, 0.0013], ["Ga", 0.3339, 0.6651, 0.998], ["Ga", 0.328, 0.1653, 0.0019], ["Ga", 0.4972, 0.5003, 0.0029], ["Ga", 0.6638, 0.8393, 0.9998], ["Ga", 0.4878, 0.9923, 0.9966], ["Ga", 0.6615, 0.3305, 0.0024], ["Ga", 0.8274, 0.6647, 0.0004], ["Ga", 0.8298, 0.1709, 0.9993], ["N", 0.1657, 0.6656, 0.013], ["N", 0.3269, 0.9988, 0.0145], ["N", 0.1642, 0.167, 0.0152], ["N", 0.33, 0.4983, 0.0148], ["N", 0.4947, 0.8337, 0.0139], ["N", 0.496, 0.3317, 0.0151], ["N", 0.6647, 0.6702, 0.0139], ["N", 0.8336, 0.0052, 0.0144], ["N", 0.6578, 0.1615, 0.0133], ["N", 0.8284, 0.4988, 0.0146], ["N", 0.9939, 0.8323, 0.0134], ["N", 0.999, 0.3377, 0.0136], ["Ga", 0.1671, 0.6661, 0.0558], ["Ga", 0.3332, 0.9994, 0.0565], ["Ga", 0.1665, 0.1669, 0.0573], ["Ga", 0.3325, 0.5005, 0.0569], ["Ga", 0.4988, 0.8337, 0.056], ["Ga", 0.4994, 0.3328, 0.0574], ["Ga", 0.6671, 0.6682, 0.0566], ["Ga", 0.8332, 0.0009, 0.0565], ["Ga", 0.6648, 0.1645, 0.056], ["Ga", 0.8333, 0.5, 0.0568], ["Ga", 0.9995, 0.8333, 0.0564], ["Ga", 0.9997, 0.3341, 0.0562], ["N", 0.0, 0.5, 0.0705], ["N", 0.1667, 0.8333, 0.0705], ["N", 0.0, 0.0, 0.0705], ["N", 0.1667, 0.3333, 0.0705], ["N", 0.3333, 0.6667, 0.0705], ["N", 0.3333, 0.1667, 0.0705], ["N", 0.5, 0.5, 0.0705], ["N", 0.6667, 0.8333, 0.0705], ["N", 0.5, 0.0, 0.0705], ["N", 0.6667, 0.3333, 0.0705], ["N", 0.8333, 0.6667, 0.0705], ["N", 0.8333, 0.1667, 0.0705], ["Ga", 0.0, 0.5, 0.1132], ["Ga", 0.1667, 0.8333, 0.1132], ["Ga", 0.0, 0.0, 0.1132], ["Ga", 0.1667, 0.3333, 0.1132], ["Ga", 0.3333, 0.6667, 0.1132], ["Ga", 0.3333, 0.1667, 0.1132], ["Ga", 0.5, 0.5, 0.1132], ["Ga", 0.6667, 0.8333, 0.1132], ["Ga", 0.5, 0.0, 0.1132], ["Ga", 0.6667, 0.3333, 0.1132], ["Ga", 0.8333, 0.6667, 0.1132], ["Ga", 0.8333, 0.1667, 0.1132], ["N", 0.1667, 0.6667, 0.1271], ["N", 0.3333, 1.0, 0.1271], ["N", 0.1667, 0.1667, 0.1271], ["N", 0.3333, 0.5, 0.1271], ["N", 0.5, 0.8333, 0.1271], ["N", 0.5, 0.3333, 0.1271], ["N", 0.6667, 0.6667, 0.1271], ["N", 0.8333, 1.0, 0.1271], ["N", 0.6667, 0.1667, 0.1271], ["N", 0.8333, 0.5, 0.1271], ["N", 0.0, 0.8333, 0.1271], ["N", 1.0, 0.3333, 0.1271], ["Ga", 0.1667, 0.6667, 0.1698], ["Ga", 0.3333, 1.0, 0.1698], ["Ga", 0.1667, 0.1667, 0.1698], ["Ga", 0.3333, 0.5, 0.1698], ["Ga", 0.5, 0.8333, 0.1698], ["Ga", 0.5, 0.3333, 0.1698], ["Ga", 0.6667, 0.6667, 0.1698], ["Ga", 0.8333, 1.0, 0.1698], ["Ga", 0.6667, 0.1667, 0.1698], ["Ga", 0.8333, 0.5, 0.1698], ["Ga", 0.0, 0.8333, 0.1698], ["Ga", 1.0, 0.3333, 0.1698], ["N", 0.0, 0.5, 0.1837], ["N", 0.1667, 0.8333, 0.1837], ["N", 0.0, 0.0, 0.1837], ["N", 0.1667, 0.3333, 0.1837], ["N", 0.3333, 0.6667, 0.1837], ["N", 0.3333, 0.1667, 0.1837], ["N", 0.5, 0.5, 0.1837], ["N", 0.6667, 0.8333, 0.1837], ["N", 0.5, 0.0, 0.1837], ["N", 0.6667, 0.3333, 0.1837], ["N", 0.8333, 0.6667, 0.1837], ["N", 0.8333, 0.1667, 0.1837], ["Ga", 0.0, 0.5, 0.2264], ["Ga", 0.1667, 0.8333, 0.2264], ["Ga", 0.0, 0.0, 0.2264], ["Ga", 0.1667, 0.3333, 0.2264], ["Ga", 0.3333, 0.6667, 0.2264], ["Ga", 0.3333, 0.1667, 0.2264], ["Ga", 0.5, 0.5, 0.2264], ["Ga", 0.6667, 0.8333, 0.2264], ["Ga", 0.5, 0.0, 0.2264], ["Ga", 0.6667, 0.3333, 0.2264], ["Ga", 0.8333, 0.6667, 0.2264], ["Ga", 0.8333, 0.1667, 0.2264], ["N", 0.1667, 0.6667, 0.2403], ["N", 0.3333, 1.0, 0.2403], ["N", 0.1667, 0.1667, 0.2403], ["N", 0.3333, 0.5, 0.2403], ["N", 0.5, 0.8333, 0.2403], ["N", 0.5, 0.3333, 0.2403], ["N", 0.6667, 0.6667, 0.2403], ["N", 0.8333, 1.0, 0.2403], ["N", 0.6667, 0.1667, 0.2403], ["N", 0.8333, 0.5, 0.2403], ["N", 0.0, 0.8333, 0.2403], ["N", 1.0, 0.3333, 0.2403], ["H", 0.3333, 1.0, 0.2625], ["H", 0.1667, 0.1667, 0.2625], ["H", 0.3333, 0.5, 0.2625], ["H", 0.5, 0.8333, 0.2625], ["H", 0.6667, 0.6667, 0.2625], ["H", 0.6667, 0.1667, 0.2625], ["H", 0.8333, 0.5, 0.2625], ["H", 0.0, 0.8333, 0.2625], ["H", 1.0, 0.3333, 0.2625], ["O", 0.5927, 0.28, 0.7505], ["N", 0.4134, 0.8151, 0.9075], ["O", 0.5828, 0.6805, 0.7018], ["O", 0.8177, 0.0664, 0.8097], ["N", 0.5313, 0.0356, 0.656], ["O", 0.0074, 0.0619, 0.8554], ["O", 0.6739, 0.0937, 0.7657], ["Al", 0.5944, 0.6802, 0.7389], ["Al", 0.8749, 0.7229, 0.844], ["N", 0.9771, 0.0417, 0.7555], ["Al", 0.6494, 0.4939, 0.9462], ["O", 0.0968, 0.6785, 0.9144], ["Al", 0.9841, 0.6877, 0.9409], ["O", 0.0528, 0.8422, 0.8572], ["O", 0.0175, 0.3331, 0.7862], ["N", 0.8514, 0.1654, 0.6516], ["Al", 0.4722, 0.2469, 0.8317], ["O", 0.3047, 0.7687, 0.7051], ["O", 0.1768, 0.9468, 0.7998], ["Ti", 0.512, 0.3623, 0.7697], ["Al", 0.7793, 0.6693, 0.7868], ["Al", 0.3016, 0.6274, 0.7226], ["Al", 0.9799, 0.1158, 0.6688], ["Al", 0.418, 0.6857, 0.7902], ["O", 0.749, 0.2406, 0.6934], ["Ti", 0.5547, 0.9355, 0.7497], ["O", 0.2021, 0.6812, 0.8606], ["Ti", 0.1623, 0.1499, 0.7379], ["O", 0.8909, 0.5927, 0.8657], ["O", 0.2775, 0.5401, 0.8076], ["O", 0.9603, 0.4048, 0.8373], ["O", 0.0237, 0.359, 0.7007], ["O", 0.4275, 0.6655, 0.7512], ["O", 0.1212, 0.7871, 0.6499], ["Al", 0.5896, 0.7197, 0.8467], ["Ti", 0.5161, 0.7769, 0.9356], ["Al", 0.1731, 0.2042, 0.8644], ["Ti", 0.3686, 0.9689, 0.7929], ["Al", 0.036, 0.9092, 0.7745], ["O", 0.5644, 0.9726, 0.7086], ["O", 0.3432, 0.9326, 0.8352], ["O", 0.6244, 0.4721, 0.9083], ["Ti", 0.0451, 0.3902, 0.7445], ["N", 0.6915, 0.8687, 0.7511], ["N", 0.8782, 0.8577, 0.8026], ["Al", 0.8461, 0.947, 0.7251], ["Al", 0.8673, 0.9688, 0.8325], ["N", 0.1595, 0.1208, 0.9042], ["Al", 0.2047, 0.0658, 0.6724], ["N", 0.6813, 0.8804, 0.96], ["N", 0.3599, 0.6478, 0.9578], ["O", 0.1344, 0.3028, 0.6545], ["O", 0.4657, 0.1511, 0.7995], ["Al", 0.3431, 0.4797, 0.946], ["Ti", 0.2915, 0.8446, 0.9294], ["Al", 0.1055, 0.4107, 0.8203], ["O", 0.8547, 0.34, 0.7479], ["O", 0.4634, 0.861, 0.7909], ["N", 0.8412, 0.1919, 0.9584], ["O", 0.1345, 0.8093, 0.9609], ["Ti", 0.841, 0.0306, 0.946], ["N", 0.4406, 0.9852, 0.9563], ["O", 0.1518, 0.5718, 0.7443], ["O", 0.2953, 0.9875, 0.6927], ["Al", 0.6427, 0.3313, 0.893], ["O", 0.555, 0.3191, 0.694], ["Al", 0.1787, 0.174, 0.9435], ["O", 0.6629, 0.3456, 0.6466], ["O", 0.9546, 0.8078, 0.9154], ["O", 0.5681, 0.6788, 0.9134], ["Al", 0.6992, 0.0687, 0.6795], ["O", 0.9814, 0.493, 0.6528], ["Al", 0.4677, 0.6075, 0.6738], ["O", 0.6372, 0.3254, 0.9598], ["Ti", 0.3712, 0.8294, 0.8675], ["Al", 0.5109, 0.1998, 0.6638], ["Al", 0.6699, 0.4819, 0.6701], ["O", 0.9404, 0.7203, 0.7664], ["O", 0.7876, 0.5871, 0.8186], ["O", 0.168, 0.3293, 0.737], ["O", 0.8113, 0.6309, 0.9592], ["O", 0.5387, 0.657, 0.8103], ["O", 0.1968, 0.3286, 0.9611], ["Al", 0.3151, 0.1058, 0.892], ["Al", 0.8226, 0.9675, 0.7797], ["O", 0.4284, 0.7056, 0.6499], ["Ti", 0.986, 0.6529, 0.6711], ["O", 0.338, 0.4106, 0.9117], ["O", 0.8305, 0.0266, 0.6942], ["O", 0.0148, 0.0458, 0.9608], ["O", 0.8565, 0.8025, 0.7137], ["Al", 0.8427, 0.3417, 0.9429], ["O", 0.4533, 0.374, 0.8106], ["N", 0.3485, 0.174, 0.6496], ["O", 0.5169, 0.8217, 0.8527], ["O", 0.3605, 0.9268, 0.7519], ["O", 0.3479, 0.2712, 0.7534], ["O", 0.0555, 0.7341, 0.7088], ["O", 0.7734, 0.8058, 0.8555], ["O", 0.9576, 0.504, 0.9591], ["O", 0.3129, 0.5159, 0.6956], ["Al", 0.9077, 0.3303, 0.6721], ["O", 0.5357, 0.5147, 0.6536], ["O", 0.2772, 0.933, 0.895], ["O", 0.3254, 0.1686, 0.9601], ["N", 0.6319, 0.3168, 0.8539], ["O", 0.2039, 0.3473, 0.8419], ["O", 0.5016, 0.4885, 0.9622], ["O", 0.7876, 0.3434, 0.9089], ["Al", 0.066, 0.6921, 0.8778], ["Ti", 0.9766, 0.9516, 0.8949], ["Al", 0.4987, 0.5187, 0.8964], ["Al", 0.4133, 0.9181, 0.6846], ["Al", 0.1759, 0.3415, 0.694], ["Ti", 0.8799, 0.6711, 0.7277], ["O", 0.4795, 0.1967, 0.9093], ["N", 0.6474, 0.5657, 0.7583], ["Al", 0.4765, 0.1607, 0.9469], ["Ti", 0.8077, 0.4333, 0.8375], ["O", 0.8555, 0.005, 0.9073], ["O", 0.7478, 0.3461, 0.8005], ["Ti", 0.7023, 0.34, 0.719], ["O", 0.153, 0.9673, 0.743], ["O", 0.8272, 0.6377, 0.6512], ["N", 0.3041, 0.1505, 0.8535], ["O", 0.0321, 0.0039, 0.6509], ["Al", 0.2046, 0.9693, 0.8378], ["Al", 0.3847, 0.4744, 0.8262], ["N", 0.807, 0.5213, 0.7005], ["Al", 0.2247, 0.8752, 0.724], ["O", 0.4885, 0.5439, 0.8592], ["N", 0.134, 0.1508, 0.6976], ["Ti", 0.816, 0.2495, 0.7851]]}, "definitions": "The barrier for holes is the channel's valence edge less the insulator's, and that for electrons is the insulator's conduction edge less the channel's. By our own rule, the glass's valence edge passes over one filled level for every 20 anions, which in oxides usually puts it 0.2 to 0.7 eV under the highest, and with nitrogen can put it further. Its conduction edge passes over up to as many empty levels that are spread over fewer than ten atoms.", "run_times": ["r²SCAN and HSE06 on the channel's crystal (4 atoms): 11 s on 16 vCPUs (Intel Xeon).", "melt, quench and vibrations of the glass with PET-MAD, 6 runs (125 atoms): 2,879 to 2,995 s each on 4 vCPUs (AMD EPYC).", "r²SCAN relaxation of the glass in the DFT code, 6 runs (125 atoms): 216 to 622 s each on 16 vCPUs (Intel Xeon).", "levels of the glass in the DFT code, once with HSE06 and twice with dielectric-dependent PBE0, 6 runs (125 atoms): 297 to 568 s each on 16 vCPUs (Intel Xeon).", "melt and quench of the insulator on the channel with PET-MAD, 10 runs (301 atoms): 1,548 to 1,839 s each on 16 vCPUs (AMD EPYC).", "r²SCAN relaxation of the stack in the DFT code, 10 runs (391 atoms): 313 to 808 s each on 16 vCPUs (Intel Xeon)."]}